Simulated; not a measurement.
{"formula": "Na2CoP2O7", "space_group": "P4_2/mnm", "property": "electronic permittivity and Born charges", "method": {"name": "HSE06 perturbation theory, with the ions held, on the structure from r²SCAN+U (U = 2.3 eV on Co), in its magnetic order", "program": "dft", "known_error": "In our tests of HSE06 on 15 magnetic insulators, beside four in which it gave no value or didn't finish, the electronic permittivity was typically 6% from the measured one, and no crystal's mean error was much over 10%, except in two compounds of Eu, whose values were 20 and 51% too high."}, "notes": ["The indices and the reflectance, at normal incidence, hold well below the gap and above the vibrations, and the polarisability is by Clausius and Mossotti's relation. A single permittivity is a mean over directions, and the single index and the reflectance follow from the mean electronic permittivity. The principal indices are listed lowest first, and the birefringence is their spread.", "Tensors have x along a and y in the plane of a and b, and a Born tensor is that of the atom at its site's listed position, with a row for each direction of the field. An element's sites are numbered in the structure's order.", "The remaining notes are on the crystal's structure and ground state.", "A real form can lie above another if it is made at high pressure or temperature. DFT can also misrank two forms, as r²SCAN puts rutile above anatase, and hcp Co above bcc.", "In our tests on oxides, the gap in r²SCAN with a U missed measured ones by 0.5 eV on average, and was about as often too wide as too narrow.", "r²SCAN+U can choose the wrong magnetic order, or give one to a crystal that really has none."], "caution": "Some of these results are doubtful; see the notes after them.", "values": {"electronic_permittivity": 2.41, "refractive_index": 1.55, "principal_refractive_indices": [1.494, 1.581, 1.581], "birefringence": 0.087, "reflectance_below_the_gap": 0.047, "electronic_polarisability_Å3_per_formula_unit": 11.8, "electronic_permittivity_tensor": [[2.5, 0, 0], [0, 2.5, 0], [0, 0, 2.23]], "born_charges_e": [{"site": "Na1", "mean": 1.18, "tensor": [[1.09, 0.09, 0], [0.09, 1.09, 0], [0, 0, 1.34]]}, {"site": "Na2", "mean": 1.16, "tensor": [[1.07, -0.06, 0], [-0.06, 1.07, 0], [0, 0, 1.33]]}, {"site": "Co", "mean": 2.1, "tensor": [[2.5, -0.05, 0], [0.05, 2.5, 0], [0, 0, 1.31]]}, {"site": "P", "mean": 3.3, "tensor": [[3.65, 0.02, -0.06], [0.02, 3.65, -0.06], [0, 0, 2.59]]}, {"site": "O1", "mean": -1.82, "tensor": [[-2.21, 1.22, 0], [1.22, -2.21, 0], [0, 0, -1.04]]}, {"site": "O2", "mean": -1.41, "tensor": [[-1.23, 0.01, 0.05], [0.01, -1.23, 0.05], [-0.02, -0.02, -1.76]]}, {"site": "O3", "mean": -1.6, "tensor": [[-1.29, -0.42, 0.02], [-0.49, -2.36, 0.14], [0.01, 0.05, -1.15]]}]}, "structure": {"cell": {"a": 7.751, "c": 10.257}, "sites": [["Na", "4f", 0.1451, 0.1451, 0], ["Na", "4g", 0.3064, 0.6936, 0], ["Co", "4d", 0, 0.5, 0.25], ["P", "8j", 0.3616, 0.3616, 0.2083], ["O", "4e", 0, 0, 0.3478], ["O", "8j", 0.3627, 0.3627, 0.3548], ["O", "16k", 0.0803, 0.6935, 0.3561]], "relaxed_in": "r²SCAN+U (U = 2.3 eV on Co)", "starting_structure": "a calculated one from the Materials Project"}, "ground_state": {"method": "r²SCAN+U", "program": "dft", "energy_above_hull_meV_per_atom": 11, "magnetic_order": "antiferromagnetic"}, "notes_on_the_results": {"notes": ["The structure's stability wasn't tested in HSE06. In r²SCAN+U a vibration at Γ is imaginary, at 96i cm⁻¹.", "The remaining notes are on the crystal's structure and ground state.", "The crystal lies 11 meV per atom above another structure of this formula, one built by analogy with a form of Na₂ZnP₂O₇, in space group P2_1/c."]}, "run_times": {"this_property": ["HSE06 single point (48 atoms, 4 k-points, spin-polarised): 2.6 min on 16 vCPUs (AMD EPYC).", "HSE06 DFPT permittivity and Born charges with their ground state (48 atoms, 4 k-points, further k-points of its own for the field's response, spin-polarised): 7.0 min on 32 vCPUs (Intel Xeon).", "Together these used 4.4 vCPU-hours."]}}